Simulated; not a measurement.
{"formula": "InAlAs2", "space_group": "P-4m2", "property": "effective masses", "method": {"name": "r²SCAN+rVV10 without spin–orbit coupling or phonons, as the bare bands' conductivity masses, averaged over each edge's carriers at 300 K", "program": "The DFT code and BoltzTraP2 26.3.1", "known_error": "In our tests against HSE06 with spin–orbit coupling, r²SCAN's mean masses were 8% off for the electrons of 12 semiconductors and 13% off for the holes of nine, which were mostly too light."}, "notes": ["A carrier's mass is the harmonic mean over directions.", "The distance to the next band is the least at one k-point, among the states within 0.1 eV of the edge.", "Spin–orbit coupling on its heavy atoms can change the masses markedly.", "Spin–orbit coupling splits a degenerate valence top, and can make the holes' density-of-states mass lighter.", "The remaining notes are on the crystal's structure and ground state.", "The gap in r²SCAN+rVV10 is typically 20 to 30% too narrow, by our tests."], "caution": "The crystal's structure or ground state is in some doubt; see the notes after the results.", "values": {"electron_mass_mₑ": 0.1, "electron_masses_by_direction_mₑ": {"in the ab plane": 0.084, "along c": 0.16}, "electron_density_of_states_mass_mₑ": 0.097, "effective_density_of_conduction_states_at_300_K_per_cm3": 7.6e+17, "conduction_bottom_at": "Γ", "distance_to_the_next_conduction_band_eV": 0.67, "hole_mass_mₑ": 0.4, "hole_masses_by_direction_mₑ": {"in the ab plane": 0.36, "along c": 0.49}, "hole_density_of_states_mass_mₑ": 0.93, "effective_density_of_valence_states_at_300_K_per_cm3": 2.3e+19, "valence_top_at": "Γ", "distance_to_the_next_valence_band_eV": 0.0}, "structure": {"cell": {"a": 4.144, "c": 5.875}, "sites": [["In", "1a", 0, 0, 0], ["Al", "1c", 0.5, 0.5, 0.5], ["As", "2g", 0, 0.5, 0.2714]], "relaxed_in": "r²SCAN+rVV10", "starting_structure": "a calculated one, made by putting other elements into a structure from the Materials Project or the Crystallography Open Database and relaxing it with the learned potential PET-OMat"}, "ground_state": {"method": "r²SCAN+rVV10", "program": "dft", "energy_above_hull_meV_per_atom": 12, "magnetic_order": "none"}, "notes_on_the_results": {"notes": ["Two bands meet at the valence top.", "The remaining notes are on the crystal's structure and ground state.", "Another structure of this formula, one from Alexandria in space group I-42d, lies 12 meV per atom below the crystal."]}, "run_times": {"this_property": ["r²SCAN+rVV10 single point with band energies, 6 runs (4 atoms, 96 k-points): from 6 s (bands at 60 k-points) to 9 s (bands at 320 k-points) on 4 vCPUs (AMD EPYC), summing to 45 s.", "BoltzTraP2, band interpolation and Boltzmann transport (4 atoms, 5 bands, 708 irreducible k-points): 29 s on 4 vCPUs (Intel Xeon).", "Together these used 4.9 vCPU-minutes."]}}